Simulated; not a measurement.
{"reaction": "BH → B + H", "what": "Loss of H from boron monohydride as a radical, in the gas", "about": "Each species is calculated as one uncharged molecule in vacuum, in its lowest form found, whatever its form in a real solid, liquid or vapour. Molecules are chosen to fill series, and some have never been made.", "series": ["Loss of H from MH as a radical, in the gas", "Loss of X from BX as a radical, in the gas", "Loss of H from BHₙ as a radical, in the gas"], "method": {"program": "The DFT code, in Gaussian basis sets, with all electrons and scalar relativity (X2C).", "structures": "Shapes, conformers and spins were searched with the learned potential OrbMol-v2. The lowest few of each spin were then relaxed in PBE0-D3(BJ), which also gave the harmonic vibrations. That used x2c-TZVPPall on C and H, and the energies' basis on other atoms.", "energies": "Single points on those structures, each with a search for lower electronic states, in x2c-TZVPPall (quadruple zeta from K on) with added diffuse functions, and with no counterpoise correction. Open shells are unrestricted, and so is a singlet where that lowers it. Each species has the spin that is lowest in ωB97M-V, which is the main method. ωB97M(2) is a double hybrid.", "CCSD(T)": "On restricted Hartree–Fock orbitals, in x2c-TZVPPall, plus MP2's change on going to x2c-QZVPPall with added diffuse functions. Hf to Hg instead have cc-pwCVTZ-PP and cc-pwCVQZ-PP, with core potentials. The valence is correlated, with any shells just under it, and the rest is frozen. It isn't extrapolated to a complete basis.", "thermal_terms": "An ideal gas at 1 bar, of rigid rotors with PBE0-D3(BJ)'s unscaled harmonic vibrations. The entropy of modes under about 100 cm⁻¹ is damped by Grimme's formula. Only one conformer counts, so entropies and free energies of floppy molecules are rough. All the methods share these terms, and the spin–orbit shift.", "charges_and_bond_orders": "Intrinsic charges and spin populations come from the DFT code's own form of intrinsic atomic orbitals, and bond orders are Wiberg–Mayer indices in similar orbitals.", "spin_orbit_coupling": "Only degenerate radicals' first-order lowering is counted, from their PBE0 orbitals, or for a free atom from the DFT code's built-in PBE atom."}, "check_against_measurements": "This reaction counts as unchecked, as the check had too few cases like it. On 36 measured main-group bond enthalpies (nearly all to H, halogens or alkyls, and none of them to Ga or In), ωB97M-V is off by a mean of 10 kJ/mol (3.1%), and passes the marks that were set beforehand.", "check_of_the_search": "Of 139 random reactions that were searched again, with 2.5 times the effort and other random starts, 0 of 263 species and 2 of 32 saddles came out over 4 kJ/mol lower. The largest fall in a barrier was 41 kJ/mol (13%). The reaction enthalpies moved by a mean of 0.1 kJ/mol (0.04%). That leaves out 1 whose repeat hadn't ended.", "doubts": ["Some of these results are doubtful; see the notes after them."], "products_less_reactants": {"enthalpy_at_298_K_kJ_per_mol": {"ωB97M-V": 347.3, "PBE0-D3(BJ)": 330.2, "r²SCAN-D4": 332.6, "ωB97M(2)": 343.2, "CCSD(T)": 343.2}, "agreement": "The 5 values agree on its sign. They span 17 kJ/mol, or 5% of ωB97M-V's.", "its_parts_kJ_per_mol": {"ωB97M-V electronic energy": 357.7, "spin–orbit shift": -0.1, "PBE0-D3(BJ) zero-point energy": -14.1, "heating to 298 K": 3.8}, "PBE0-D3(BJ)_entropy_at_298_K_J_per_mol_K": 96, "ωB97M-V_Gibbs_energy_at_1_bar_kJ_per_mol": {"298 K": 319, "500 K": 298, "700 K": 277}, "D3(BJ)_dispersion's_part_of_PBE0's_value_kJ_per_mol": 0.6}, "the_broken_bond_in_PBE0-D3(BJ)": {"ligand": "H", "distances_Å": {"B–H": 1.234}, "bond_order": 1.0, "relaxed_force_constant_N_per_m": 301, "ligand's_intrinsic_charge_e": 0.01, "ligand's_Bader_charge_e": -0.68, "electronic_energy_to_part_the_unrelaxed_fragments_kJ_per_mol": 340, "their_relaxation_afterwards_kJ_per_mol": {"the rest": 0, "the ligand": 0}}, "ceilings_on_the_rate": {"method": "A rough ceiling, as no path was searched: the equilibrium constant, times the rate at which the two products would rejoin if every collision of hard spheres 5 Å across did so, and at most kT/h. A barrier to rejoining, a change of spin or the need to line up makes the real rate lower, perhaps by powers of ten. It's the forward rate alone, in the high-pressure limit, so a small molecule at a reactor's pressure can be far slower, and a surface far faster. The rates aren't checked against measurements, and an error of 10 kJ/mol changes one 8-fold at 300 °C. The methods share their entropies, whose error can be tenfold too, and isn't in the spread.", "200 °C": {"log10_of_the_rate_per_s": {"ωB97M-V": -22.6, "PBE0-D3(BJ)": -20.8, "r²SCAN-D4": -21.0, "ωB97M(2)": -22.2, "CCSD(T)": -22.2}, "spread_across_methods_in_powers_of_ten": 1.9, "in_ωB97M-V": {"set_by": "the products' parting", "ΔH_kJ_per_mol": 350, "log10_of_the_prefactor_of_exp(−ΔH/RT)_per_s": 15.9}}, "300 °C": {"log10_of_the_rate_per_s": {"ωB97M-V": -15.9, "PBE0-D3(BJ)": -14.4, "r²SCAN-D4": -14.6, "ωB97M(2)": -15.6, "CCSD(T)": -15.6}, "spread_across_methods_in_powers_of_ten": 1.6, "in_ωB97M-V": {"set_by": "the products' parting", "ΔH_kJ_per_mol": 351, "log10_of_the_prefactor_of_exp(−ΔH/RT)_per_s": 16.0}}, "400 °C": {"log10_of_the_rate_per_s": {"ωB97M-V": -11.2, "PBE0-D3(BJ)": -9.9, "r²SCAN-D4": -10.1, "ωB97M(2)": -10.9, "CCSD(T)": -10.9}, "spread_across_methods_in_powers_of_ten": 1.3, "in_ωB97M-V": {"set_by": "the products' parting", "ΔH_kJ_per_mol": 352, "log10_of_the_prefactor_of_exp(−ΔH/RT)_per_s": 16.1}}}, "species": [{"species": "BH", "name": "boron monohydride", "formula": "HB", "spin": "singlet", "spins_tried": ["singlet", "triplet"], "starts_relaxed": {"by the learned potential": 18, "by DFT, until clearly higher": 2}, "in_PBE0-D3(BJ)": {"bonds_to_the_centre": [{"ligand": "H", "count": 1, "distances_Å": {"B–H": 1.234}, "bond_order": 1.0, "relaxed_force_constant_N_per_m": 301, "ligand's_intrinsic_charge_e": 0.01}], "centre's_charge_e": {"intrinsic": -0.01, "Bader": 0.68}, "dipole_moment_D": 1.41, "highest_filled_level_eV": -6.81, "orbital_gap_eV": 4.51, "zero_point_energy_kJ_per_mol": 14.1, "entropy_at_298_K_J_per_mol_K": 172, "strongest_harmonic_infrared_bands_[cm⁻¹,km/mol]": [[2352, 261]], "atoms_Å": "B 0.000 0.000 0.000; H -0.679 0.553 0.870"}}, {"species": "B", "name": "boron atom", "formula": "B", "spin": "doublet", "⟨S²⟩_in_ωB97M-V": 0.751, "spins_tried": ["doublet", "quartet"], "in_PBE0-D3(BJ)": {"centre's_intrinsic_spin_population": 1.0, "dipole_moment_D": 0.0, "highest_filled_level_eV": -5.36, "orbital_gap_eV": 2.91, "zero_point_energy_kJ_per_mol": 0.0, "entropy_at_298_K_J_per_mol_K": 153, "atoms_Å": "B 0.000 0.000 0.000"}}, {"species": "H", "name": "hydrogen atom", "formula": "H", "smiles": "[H]", "spin": "doublet", "⟨S²⟩_in_ωB97M-V": 0.75}], "notes_on_the_results": {"doubts": ["The DFT code warned of BH in r²SCAN-D4 (unstable start), so that method's value is less sure."]}, "run_times": ["search over shapes, conformers and spins, with the learned potential OrbMol-v2 (2 atoms): 12 s on 4 vCPUs (AMD EPYC).", "PBE0-D3(BJ) relaxations and vibrations, in the DFT code, 3 runs (1 to 2 atoms): 4 to 19 s each on 4 vCPUs (AMD EPYC, Intel Xeon).", "single points in four functionals, with PBE0's charges and bond orders, in the DFT code, 3 runs (1 to 2 atoms): 4 to 21 s each on 4 vCPUs (AMD EPYC, Intel Xeon).", "CCSD(T) in a triple-zeta basis, and MP2 in a quadruple-zeta one, in the DFT code, 3 runs (1 to 2 atoms): 2 to 8 s each on 4 vCPUs (AMD EPYC).", "PBE0-D3(BJ) single points of the two unrelaxed fragments, in the DFT code (1 atoms): 6 s on 4 vCPUs (AMD EPYC)."]}